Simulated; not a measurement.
{"subject": "A step of wet etching: the Ge–N bond of Ge(OH)₃–NHGeH₃, attacked in water by H₃PO₄, with 3 further water molecules", "context": "The cluster is a free molecule that stands for one site of germanium oxynitride, with no lattice to hold it. The etchant is met in hot phosphoric acid. Clusters and etchants are crossed systematically, so this needn't be a workable etch, and one step's rate isn't a film's etch rate.", "cluster_smiles": "[OH][Ge:1]([OH])([OH])[NH:2][GeH3]", "etchant_smiles": "[OH:3]P(O)(O)=O", "numbered_atoms": "1 is the centre, 2 leaves it, and 3 or an atom like it attacks. Protons on N, O, S and halogens are free to move, so the names are of the starting forms.", "total_charge": 0, "method": {"search": "A learned potential (OrbMol-v2), with a correction for the solvent that we fitted to DFT, searched at random for the complexes, intermediates and saddles, with protons passing directly or by way of the other molecules. It kept only paths on which the named etchant breaks the named bond, though a water may bind the centre too, and which leave the cluster's other bonds whole. So an attack by another of the molecules, on another bond or on a capping group may be faster. Most of that search ran on a quicker network that we taught to copy the potential, which then refined the lowest. All structures are closed shells, so no path by way of radicals, or of the solid's own electrons and holes, was searched.", "structures_and_vibrations": "B3LYP-D4 in PySCF, in a C-PCM continuum of water with SMD's radii (but at least 2 Å for metals), then converged the lowest candidates, followed each saddle downhill to both its ends by relaxations in short steps, and gave the vibrations, by differences of its forces. Its basis is def2-SVP on H to F, and def2-TZVP on heavier atoms without the main groups' f functions, with diffuse functions on N, chalcogens and halogens. Every structure, vibration and energy here is from DFT or beyond. ", "energies": "Final energies are single points by PySCF, in the def2-TZVPD basis with density fitting, in SMD's continuum of water at 25 °C, with SMD18's radii for Br and I and at least 2 Å for each metal. Elements past Kr have def2's scalar-relativistic core potentials, and there is no other relativity, no spin–orbit coupling and no counterpoise correction. The second continuum is C-PCM, with 1.2 times the van der Waals radii (1.32 Å for H, and at least 2.4 Å for metals) and no surface tensions. The values in a vacuum are on the same structures. There most ions with two or more negative charges don't bind their last electrons, which only the basis holds in. CCSD(T) is a composite estimate of its basis limit in a vacuum, with ωB97M-V's solvation energy added: Hartree–Fock in quadruple zeta, MP2's correlation extrapolated from triple and quadruple zeta (both by PySCF), and Psi4's DLPNO-CCSD(T) less its local MP2 in triple zeta, with its normal cut-offs, but for a tight one on pairs and looser ones on triples. The bases are jun-cc-pV(n+d)Z for H, B to F and Al to Cl, cc-pwCVnZ for the d block, and aug-cc-pwCVnZ less its highest diffuse shell for the heavier p block, with core potentials from Cu on. The d block's outer cores and the heavier p block's d shells are correlated, and other cores are frozen. On 14 small reactions of ours, the local approximation was 0.014 eV (0.6% of their mean size) from canonical CCSD(T) on average, and at most 0.04 eV (3%), and bound every complex a little too weakly.", "charges_and_bond_orders": "Charges, Wiberg's bond orders (both in intrinsic atomic orbitals) and frontier levels are ωB97M-V's in SMD. Atoms are numbered by their lines in that point's own structure, and angles are in degrees.", "free_energies": "A free energy adds to each method's energy the zero-point and thermal terms of a rigid rotor and harmonic oscillator, with Grimme's free-rotor entropy for soft modes, at 1 mol/L. Each state is the lowest arrangement that was found for it, with no symmetry number or entropy of conformers, so values are for one bond. Changes of conformer and of hydrogen bonds, the moves of protons away from an intermediate's centre or within the reactants' and products' complexes, and a metal's uptake of water are all taken to be fast.", "barriers_and_rates": "The barrier is the largest rise in free energy along the path, from the separate reactants, their complex, or any intermediate that is reached before that rise's top. B3LYP-D4, with estimated thermal terms, judges which minima off the path are so reached. But where such a minimum seemed deep enough to raise the barrier, and its way in lay within about 30 kJ/mol of that top, ωB97M-V at 25 °C settles it for all methods. Every method's barrier is along the path that is lowest by ωB97M-V, which needn't be its own lowest. Rates are Eyring's, with no tunnelling or recrossing. The continuum is that of pure water at 25 °C at every temperature, which is a rough stand-in for a hot or concentrated bath, and its own entropy is counted in the energy. Bringing molecules together costs a gas's entropy here, so a barrier from the separate reactants probably grows too fast with temperature, by roughly 15 kJ/mol in 100 K, and these rates give no reliable activation energy."}, "known_errors": "These calculations missed their check against measurements, in every method. On 31 measured rates of molecules in water, ωB97M-V's barriers are 13 kJ/mol (17%) off on average, which is over a hundredfold in rate. It orders 49 of 53 clearly different pairs of molecules' rates rightly, but its differences are about as far off as the measured ones are large. Against 19 etch rates of Si, Ge and their compounds, each taken as one site's barrier, it's 27 kJ/mol (30%) off, and orders only 16 of 21 clear pairs rightly, so it doesn't predict selectivities. Its 22 activation energies are 30 kJ/mol (51%) too low on average. No molecule tested an oxidation, fluoride's attack on Si, or any bond of Si or Ge but Si–O, and nothing tested HfO₂, ZrO₂, a low-k film or any III–V compound but AlN. In our own tests, three new searches in place of the one, with an earlier and less thorough way of following them up, moved 102 barriers by 4 kJ/mol (6%) on average, 13 of them by over 10, and by at most 26. Converging and vibrating the structures again in a triple-zeta basis on every atom moved 21 smaller cases' barriers by 1.2 kJ/mol (1.4%) on average, and by at most 4. The forces leave out the grid's response. Adding it, on a finer grid, moved 34 structures' free energies by 0.3 kJ/mol on average (0.4% of a typical barrier), and by at most 3.", "separate_reactants": {"about": "The zero of every level is the cluster alone at 1 mol/L, and the etchant together with its waters at 1 mol/L, each in the continuum.", "cluster": {"centre": "Ge2", "centre's_charge": 1.73, "centre's_neighbours": [{"atoms": "Ge2–N5", "group": "NH(Ge), which leaves", "length_ang": 1.799, "bond_order": 0.89, "charge": -1.09, "hydrogen_bonds_accepted": 0}, {"atoms": "Ge2–O1", "group": "OH", "length_ang": 1.791, "bond_order": 0.75, "charge": -0.88, "hydrogen_bonds_accepted": 0, "angle_from_the_leaving_atom": 118}, {"atoms": "Ge2–O3", "group": "OH", "length_ang": 1.788, "bond_order": 0.75, "charge": -0.88, "hydrogen_bonds_accepted": 0, "angle_from_the_leaving_atom": 105}, {"atoms": "Ge2–O4", "group": "OH", "length_ang": 1.788, "bond_order": 0.75, "charge": -0.88, "hydrogen_bonds_accepted": 0, "angle_from_the_leaving_atom": 115}], "highest_filled_eV": -9.652, "lowest_empty_eV": 0.614}, "etchant_with_its_waters": {"molecules": "H₃PO₄ + 3 H₂O", "highest_filled_eV": -11.023, "imaginary_modes_counted_as_real_per_cm": ["14i"]}}, "mechanism": "associative: the centre takes a new group, and the bond breaks afterwards", "lowest_path_found": [{"point": "the reactants' complex", "molecules": "Ge₂H₈NO₃⁺ + H₂PO₄⁻ + 3 H₂O", "free_energy_at_25_C_kJ_per_mol": {"ωB97M-V": -2.4, "PBE0-D3(BJ)": -12.8, "r²SCAN-D4": -13.7, "LC-ωPBE-D3(BJ)": -4.0, "ωB97M-V in C-PCM": 12.5}, "energy_without_thermal_terms_by_ωB97M-V_kJ_per_mol": -82.2, "centre": "Ge2", "centre's_charge": 1.76, "centre's_neighbours": [{"atoms": "Ge2–N5", "group": "NH₂(Ge), which leaves", "length_ang": 1.909, "bond_order": 0.64, "charge": -0.88, "hydrogen_bonds_accepted": 0}, {"atoms": "Ge2–O1", "group": "OH", "length_ang": 1.762, "bond_order": 0.82, "charge": -0.88, "hydrogen_bonds_accepted": 0, "angle_from_the_leaving_atom": 108}, {"atoms": "Ge2–O3", "group": "OH", "length_ang": 1.765, "bond_order": 0.82, "charge": -0.85, "hydrogen_bonds_accepted": 0, "angle_from_the_leaving_atom": 103}, {"atoms": "Ge2–O4", "group": "OH", "length_ang": 1.763, "bond_order": 0.8, "charge": -0.85, "hydrogen_bonds_accepted": 1, "angle_from_the_leaving_atom": 110}]}, {"point": "saddle 1", "what": "Between the two ends of its descents, Ge2–O10 forms.", "unstable_mode_per_cm": "61i", "that_mode_mostly_changes": ["Ge2–O10"], "free_energy_at_25_C_kJ_per_mol": {"ωB97M-V": 4.6, "PBE0-D3(BJ)": 1.3, "r²SCAN-D4": -4.9, "LC-ωPBE-D3(BJ)": 8.1, "ωB97M-V in C-PCM": 11.4}, "energy_without_thermal_terms_by_ωB97M-V_kJ_per_mol": -78.1, "centre": "Ge2", "centre's_charge": 1.73, "centre's_neighbours": [{"atoms": "Ge2–N5", "group": "NH₂(Ge), which leaves", "length_ang": 1.925, "bond_order": 0.63, "charge": -0.85, "hydrogen_bonds_accepted": 0}, {"atoms": "Ge2–O1", "group": "OH", "length_ang": 1.761, "bond_order": 0.83, "charge": -0.88, "hydrogen_bonds_accepted": 0, "angle_from_the_leaving_atom": 102}, {"atoms": "Ge2–O3", "group": "OH", "length_ang": 1.772, "bond_order": 0.79, "charge": -0.88, "hydrogen_bonds_accepted": 0, "angle_from_the_leaving_atom": 101}, {"atoms": "Ge2–O4", "group": "OH", "length_ang": 1.761, "bond_order": 0.82, "charge": -0.88, "hydrogen_bonds_accepted": 0, "angle_from_the_leaving_atom": 100}, {"atoms": "Ge2–O10", "group": "O(P)", "length_ang": 2.911, "bond_order": 0.06, "charge": -1.04, "hydrogen_bonds_accepted": 2, "angle_from_the_leaving_atom": 166}]}, {"point": "intermediate 1", "what": "an adduct", "molecules": "Ge₂H₁₀PNO₇ + 3 H₂O", "free_energy_at_25_C_kJ_per_mol": {"ωB97M-V": -29.7, "PBE0-D3(BJ)": -27.6, "r²SCAN-D4": -38.0, "LC-ωPBE-D3(BJ)": -24.9, "ωB97M-V in C-PCM": -28.4}, "energy_without_thermal_terms_by_ωB97M-V_kJ_per_mol": -115.0, "centre": "Ge2", "centre's_charge": 1.69, "centre's_neighbours": [{"atoms": "Ge2–N5", "group": "NH₂(Ge), which leaves", "length_ang": 2.02, "bond_order": 0.5, "charge": -0.86, "hydrogen_bonds_accepted": 0}, {"atoms": "Ge2–O1", "group": "OH", "length_ang": 1.79, "bond_order": 0.76, "charge": -0.89, "hydrogen_bonds_accepted": 0, "angle_from_the_leaving_atom": 89}, {"atoms": "Ge2–O3", "group": "OH", "length_ang": 1.799, "bond_order": 0.73, "charge": -0.88, "hydrogen_bonds_accepted": 0, "angle_from_the_leaving_atom": 88}, {"atoms": "Ge2–O4", "group": "OH", "length_ang": 1.789, "bond_order": 0.76, "charge": -0.89, "hydrogen_bonds_accepted": 0, "angle_from_the_leaving_atom": 89}, {"atoms": "Ge2–O10", "group": "O(P)", "length_ang": 1.995, "bond_order": 0.44, "charge": -0.96, "hydrogen_bonds_accepted": 1, "angle_from_the_leaving_atom": 176}]}, {"point": "saddle 2", "what": "Between the two ends of its descents, Ge2–N5 breaks.", "unstable_mode_per_cm": "109i", "that_mode_mostly_changes": ["Ge2–N5"], "free_energy_at_25_C_kJ_per_mol": {"ωB97M-V": 14.8, "PBE0-D3(BJ)": 13.3, "r²SCAN-D4": 6.7, "LC-ωPBE-D3(BJ)": 18.7, "ωB97M-V in C-PCM": 13.5}, "energy_without_thermal_terms_by_ωB97M-V_kJ_per_mol": -60.1, "centre": "Ge2", "centre's_charge": 1.78, "centre's_neighbours": [{"atoms": "Ge2–N5", "group": "NH₂(Ge), which leaves", "length_ang": 2.885, "bond_order": 0.1, "charge": -0.94, "hydrogen_bonds_accepted": 0}, {"atoms": "Ge2–O1", "group": "OH", "length_ang": 1.792, "bond_order": 0.73, "charge": -0.84, "hydrogen_bonds_accepted": 1, "angle_from_the_leaving_atom": 173}, {"atoms": "Ge2–O3", "group": "OH", "length_ang": 1.76, "bond_order": 0.81, "charge": -0.87, "hydrogen_bonds_accepted": 0, "angle_from_the_leaving_atom": 79}, {"atoms": "Ge2–O4", "group": "OH", "length_ang": 1.765, "bond_order": 0.8, "charge": -0.85, "hydrogen_bonds_accepted": 0, "angle_from_the_leaving_atom": 74}, {"atoms": "Ge2–O11", "group": "O(P)", "length_ang": 1.796, "bond_order": 0.65, "charge": -0.94, "hydrogen_bonds_accepted": 0, "angle_from_the_leaving_atom": 76}], "other_imaginary_modes_counted_as_real_per_cm": ["18i"]}, {"point": "the products' complex", "molecules": "GeH₄PO₇⁻ + GeH₆N⁺ + 3 H₂O", "free_energy_at_25_C_kJ_per_mol": {"ωB97M-V": -35.2, "PBE0-D3(BJ)": -43.4, "r²SCAN-D4": -45.5, "LC-ωPBE-D3(BJ)": -37.0, "ωB97M-V in C-PCM": -22.4}, "energy_without_thermal_terms_by_ωB97M-V_kJ_per_mol": -119.2, "centre": "Ge2", "centre's_charge": 1.79, "centre's_neighbours": [{"atoms": "Ge2–N5", "group": "NH₃(Ge), which leaves", "length_ang": 3.782, "bond_order": 0, "charge": -0.73, "hydrogen_bonds_accepted": 0}, {"atoms": "Ge2–O1", "group": "OH", "length_ang": 1.757, "bond_order": 0.83, "charge": -0.89, "hydrogen_bonds_accepted": 0}, {"atoms": "Ge2–O3", "group": "OH", "length_ang": 1.763, "bond_order": 0.8, "charge": -0.87, "hydrogen_bonds_accepted": 1}, {"atoms": "Ge2–O4", "group": "OH", "length_ang": 1.768, "bond_order": 0.79, "charge": -0.87, "hydrogen_bonds_accepted": 0}, {"atoms": "Ge2–O10", "group": "O(P)", "length_ang": 1.797, "bond_order": 0.67, "charge": -0.95, "hydrogen_bonds_accepted": 0}]}], "barrier": {"at_25_C_kJ_per_mol": {"ωB97M-V": 44.6, "PBE0-D3(BJ)": 40.9, "r²SCAN-D4": 44.7, "LC-ωPBE-D3(BJ)": 43.6, "ωB97M-V in C-PCM": 41.9}, "range_over_the_methods_kJ_per_mol": 3.8, "that_range_as_percent_of_ωB97M-V's_barrier": 9, "by_ωB97M-V_it_runs": "from intermediate 1 to saddle 2", "its_parts_by_ωB97M-V_kJ_per_mol": {"energy_in_a_vacuum": 7.4, "the_continuum": 47.6, "zero_point_energy": -8.4, "thermal_enthalpy": 0.6, "minus_T_times_entropy": -2.6}, "the_same_rise_by_the_structures'_B3LYP-D4_kJ_per_mol": 42.8}, "rates": [{"celsius": 25, "barrier_by_ωB97M-V_kJ_per_mol": 44.6, "log10_of_the_rate_per_second_with_1_mol_per_L_of_etchant": {"ωB97M-V": 5.0, "PBE0-D3(BJ)": 5.6, "r²SCAN-D4": 5.0, "LC-ωPBE-D3(BJ)": 5.2, "ωB97M-V in C-PCM": 5.4}, "log10_of_the_dilute_rate_constant_from_the_separate_reactants_by_ωB97M-V_L_per_mol_s": "so high that the reactants' meeting would limit it"}, {"celsius": 80, "barrier_by_ωB97M-V_kJ_per_mol": 44.4, "log10_of_the_rate_per_second_with_1_mol_per_L_of_etchant": {"ωB97M-V": 6.3, "PBE0-D3(BJ)": 6.8, "r²SCAN-D4": 6.3, "LC-ωPBE-D3(BJ)": 6.4, "ωB97M-V in C-PCM": 6.7}}, {"celsius": 160, "barrier_by_ωB97M-V_kJ_per_mol": 45.0, "log10_of_the_rate_per_second_with_1_mol_per_L_of_etchant": {"ωB97M-V": 7.5, "PBE0-D3(BJ)": 7.7, "r²SCAN-D4": 7.6, "LC-ωPBE-D3(BJ)": 7.1, "ωB97M-V in C-PCM": 7.7}}], "net_reaction": {"about": "That bond's reaction with the neutral reagent, between separate molecules in the continuum with no explicit water, each at 1 mol/L but for water, which is pure. Against eight measured equilibria, ωB97M-V's net reactions are 28 kJ/mol (109%) too favourable for the four in which HF replaces a borate's OH, and 6 (47%) off on average for the rest.", "smiles": "O=P(O)(O)O + [OH][Ge]([OH])([OH])[NH][GeH3] >> O=P(O)(O)[O][Ge]([OH])([OH])[OH] + [NH2][GeH3]", "free_energy_at_25_C_kJ_per_mol": {"ωB97M-V": -8.3, "PBE0-D3(BJ)": -8.1, "r²SCAN-D4": -11.7, "LC-ωPBE-D3(BJ)": -5.6, "CCSD(T)": -6.6, "ωB97M-V in C-PCM": -9.5}, "energy_without_thermal_terms_by_ωB97M-V_kJ_per_mol": -16.4}, "starts_in_the_search": 9255, "series": ["Ge(OH)₃ bound to a bridge or a halogen, in which what changes is the group that leaves", "Ge(OH)₃–NHGeH₃ with each etchant"], "structures_ang": {"the separate cluster": ["O -1.308 0.657 2.060", "Ge -0.188 0.834 0.674", "O -1.070 1.335 -0.799", "O 0.800 2.167 1.340", "N 0.746 -0.618 0.169", "Ge 0.477 -1.714 -1.323", "H -1.903 -0.102 1.950", "H -1.661 2.088 -0.641", "H 1.546 2.388 0.760", "H 1.290 -1.045 0.919", "H 1.570 -2.789 -1.235", "H 0.629 -0.851 -2.586", "H -0.927 -2.350 -1.288"], "the reactants' complex": ["O 2.424 -1.449 -1.235", "Ge 0.727 -1.756 -0.871", "O 0.345 -3.475 -0.983", "O -0.390 -0.800 -1.844", "N 0.451 -1.374 0.980", "Ge -1.110 -2.073 1.954", "O -0.540 3.394 1.998", "P -0.527 2.253 0.865", "O -1.867 1.455 1.179", "O 0.666 1.348 1.091", "O -0.610 2.953 -0.458", "O 0.591 1.567 -2.453", "O 2.718 1.167 -0.641", "O -2.774 0.101 -0.871", "H 2.654 -0.498 -1.042", "H 0.345 -3.813 -1.894", "H -0.003 0.097 -2.112", "H 1.288 -1.701 1.482", "H -2.264 -1.996 0.961", "H -0.695 -3.498 2.318", "H -1.227 -1.129 3.148", "H -0.325 3.067 2.889", "H -2.228 0.918 0.401", "H 0.471 -0.318 1.069", "H 1.491 1.505 -2.073", "H 0.111 2.124 -1.785", "H 3.533 1.575 -0.313", "H 2.024 1.311 0.058", "H -1.953 -0.314 -1.235", "H -3.327 -0.641 -0.582"], "saddle 1": ["O -2.594 0.899 0.354", "Ge -1.169 1.370 -0.567", "O -0.793 0.372 -1.982", "O 0.201 1.969 0.365", "N -1.737 3.012 -1.397", "Ge -0.785 3.664 -3.005", "O -0.759 -3.508 1.174", "P -0.926 -1.927 1.165", "O -0.223 -1.453 2.523", "O -0.175 -1.306 0.004", "O -2.397 -1.625 1.220", "O 1.809 -4.167 1.008", "O 1.699 0.300 1.926", "O 2.461 -1.619 0.143", "H -2.572 -0.047 0.685", "H 2.245 -0.276 1.339", "H 0.696 1.308 0.913", "H -2.734 2.924 -1.638", "H -1.281 5.103 -3.137", "H 0.689 3.527 -2.631", "H -1.258 2.721 -4.107", "H -0.527 -0.498 -1.606", "H -1.695 3.754 -0.684", "H 1.492 -1.497 -0.057", "H 0.203 -3.803 1.134", "H 2.204 -4.341 1.876", "H 2.196 -3.309 0.712", "H 2.300 0.699 2.573", "H 0.499 -0.776 2.389", "H 2.933 -1.472 -0.690"], "intermediate 1": ["O -2.411 0.816 -0.129", "Ge -0.686 1.026 -0.558", "O -0.050 0.485 -2.151", "O 0.402 1.881 0.577", "N -1.152 2.796 -1.415", "Ge -2.714 2.893 -2.565", "O -0.504 -3.162 0.874", "P -0.806 -1.662 1.248", "O -0.037 -1.375 2.601", "O -0.167 -0.761 0.162", "O -2.277 -1.477 1.405", "O 2.020 -3.787 0.705", "O 2.018 0.204 2.199", "O 2.576 -1.224 -0.057", "H -2.551 0.008 0.416", "H 2.527 -0.246 1.485", "H 0.917 1.282 1.158", "H -1.268 3.487 -0.665", "H -2.445 4.073 -3.505", "H -2.777 1.553 -3.297", "H -3.890 3.136 -1.621", "H 0.248 -0.437 -2.097", "H -0.331 3.109 -1.946", "H 1.623 -1.026 -0.196", "H 0.476 -3.426 0.837", "H 2.414 -3.964 1.573", "H 2.391 -2.917 0.419", "H 2.649 0.449 2.892", "H 0.774 -0.782 2.517", "H 3.033 -0.950 -0.866"], "saddle 2": ["O 2.413 -2.027 0.507", "Ge 1.634 -0.677 -0.376", "O 0.816 -1.361 -1.777", "O 2.982 0.420 -0.683", "N 0.501 1.697 -1.561", "Ge 0.462 3.344 -0.657", "O -1.332 -1.703 0.883", "P -0.767 -0.444 1.642", "O -0.372 -0.974 3.054", "O -1.709 0.700 1.729", "O 0.564 -0.027 0.911", "O -1.894 -1.031 -1.585", "O -2.730 1.379 -0.742", "O 1.514 -2.708 2.979", "H 2.875 -2.659 -0.068", "H -0.159 -1.192 -1.787", "H 2.613 1.201 -1.135", "H 0.736 1.828 -2.548", "H 0.127 3.047 0.810", "H 1.874 3.939 -0.795", "H -0.582 4.310 -1.257", "H 0.366 -1.692 3.064", "H -0.427 1.269 -1.546", "H -1.614 -1.531 -0.071", "H -2.529 -1.531 -2.121", "H -2.294 -0.135 -1.413", "H -3.689 1.502 -0.683", "H -2.429 1.222 0.186", "H 1.881 -2.553 2.073", "H 1.168 -3.614 2.967"], "the products' complex": ["O -1.403 1.914 -1.901", "Ge -0.182 1.894 -0.638", "O 1.326 1.102 -1.094", "O 0.316 3.535 -0.209", "N 2.002 -0.709 1.024", "Ge 2.392 0.326 2.636", "O -2.999 -0.141 0.853", "P -1.578 -0.155 1.318", "O -1.620 -0.003 2.916", "O -0.822 1.186 0.885", "O -0.722 -1.340 0.937", "O -2.938 -0.267 -1.889", "O -0.880 -2.148 -1.630", "O 0.988 -0.731 -2.986", "H -1.972 1.086 -1.928", "H -0.981 -3.110 -1.683", "H -0.419 4.077 0.121", "H 2.655 -1.488 0.893", "H 3.899 0.168 2.835", "H 1.951 1.743 2.281", "H 1.545 -0.339 3.721", "H -0.804 -1.926 -0.664", "H 1.024 -1.082 1.046", "H -3.115 -0.237 -0.917", "H -2.294 -1.006 -1.968", "H 2.034 -0.093 0.189", "H 1.792 -1.255 -3.126", "H 1.208 0.431 -1.832", "H -0.751 -0.092 3.346", "H 0.349 -1.342 -2.539"]}, "run_times": ["search by a learned potential (OrbMol-v2) plus a model of solvation (30 atoms): 852 s on 32 vCPUs (Intel Xeon).", "convergence of saddles, with the descents to their ends, by B3LYP-D4 in C-PCM water, in PySCF, 2 runs (30 atoms): 1,013 to 1,130 s each on 16 vCPUs (AMD EPYC).", "relaxation of the lowest candidates by B3LYP-D4 in C-PCM water, in PySCF, 3 runs (30 atoms): 651 to 894 s each on 16 vCPUs (AMD EPYC, Intel Xeon).", "vibrations by B3LYP-D4 in C-PCM water, in PySCF, 5 runs (30 atoms): 799 to 1,355 s each on 32 vCPUs (AMD EPYC, Intel Xeon).", "search by a learned potential (OrbMol-v2) plus a model of solvation, 3 runs (13 to 17 atoms): 124 to 428 s each on 16 vCPUs (AMD EPYC, Intel Xeon).", "relaxation of the lowest candidates by B3LYP-D4 in C-PCM water, in PySCF, 4 runs (7 to 17 atoms): 26 to 276 s each on 4 vCPUs (AMD EPYC).", "vibrations by B3LYP-D4 in C-PCM water, in PySCF, 3 runs (13 to 17 atoms): 156 to 235 s each on 16 vCPUs (AMD EPYC, Intel Xeon).", "search by a learned potential (OrbMol-v2) plus a model of solvation, 2 runs (7 to 8 atoms): 22 to 161 s each on 4 vCPUs (AMD EPYC, Intel Xeon).", "vibrations by B3LYP-D4 in C-PCM water, in PySCF, 2 runs (7 to 8 atoms): 33 to 79 s each on 4 vCPUs (AMD EPYC, Intel Xeon).", "relaxation of the lowest candidates by B3LYP-D4 in C-PCM water, in PySCF (14 atoms): 247 s on 8 vCPUs (Intel Xeon).", "def2-TZVPD single points in PySCF, in four functionals in SMD water, and in ωB97M-V also in C-PCM and a vacuum, 5 runs (30 atoms): 1,049 to 1,130 s each on 8 vCPUs (AMD EPYC, Intel Xeon).", "def2-TZVPD single points in PySCF, in four functionals in SMD water, and in ωB97M-V also in C-PCM and a vacuum, 5 runs (7 to 17 atoms): 44 to 298 s each on 4 vCPUs (AMD EPYC, Intel Xeon)."]}